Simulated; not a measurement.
{"formula": "CdSe", "space_group": "P6_3mc", "property": "the elastic constants, and the bulk, shear and Young's moduli, in a hybrid", "method": {"name": "small strains in a hybrid, starting from the crystal as relaxed in r²SCAN0", "program": "dft", "run_in": "r²SCAN0", "as_run": ["The DFT code strained the relaxed crystal in r²SCAN0. Its stresses are corrected for a coarse k-mesh by runs of r²SCAN."], "in_general": "The crystal is strained slightly along each independent direction, in the hybrid that relaxed it and its own magnetic order. Each cell's atoms are relaxed on a coarse k-mesh, and r²SCAN's change of stress on a fine one corrects for that, except in a magnetic or correlated insulator, or where a strain nearly closes r²SCAN's gap. The moduli are Hill's means at 0 K. The DFT code relaxes the crystal and each strained cell's atoms, and gives the stresses. Our own scripts combine them and fit the constants."}, "notes": ["The DFT code strained the relaxed crystal in r²SCAN0. Its stresses are corrected for a coarse k-mesh by runs of r²SCAN."], "structure": {"cell": {"a": 4.326, "c": 7.044}, "sites": [["Cd", "2b", "1/3", "2/3", 0], ["Se", "2b", "1/3", "2/3", 0.3762]], "relaxed_in": "r²SCAN0", "starting_structure": "a measured one from the Crystallography Open Database"}, "values": {"bulk_modulus_in_GPa": 54, "shear_modulus_in_GPa": 16, "Young's_modulus_in_GPa": 44}, "notes_on_the_results": {"notes": ["Elastic constants in GPa (atoms relaxed under strains of about 1%, x along a and y in the plane of a and b): C₁₁ = 77.4, C₁₂ = 46.0, C₁₃ = 39.2, C₃₃ = 86.2, C₄₄ = 14.1.", "A polycrystal, by Hill's mean: bulk modulus 54.4 GPa, shear modulus 16.3 GPa, Young's modulus 44.4 GPa, Poisson's ratio 0.36.", "Held at the hybrid's lattice and not its own, and with its atoms relaxed, r²SCAN gives a bulk modulus of 54.1 GPa and a shear modulus of 14.6 GPa."]}, "run_times": {"this_calculation": ["r²SCAN relaxation in a fixed cell for the elastic constants, 5 runs (4 atoms, 196 k-points): from 6 s (1 step) to 33 s (3 steps) on 4 vCPUs (AMD EPYC), summing to 89 s.", "r²SCAN0 relaxation in a fixed cell for the elastic constants, 4 runs (4 atoms, 75 k-points): from 26 s (1 step) to 1.8 min (2 steps) on 16 vCPUs, summing to 4.5 min.", "r²SCAN single point for the elastic constants, 8 runs (4 atoms): from 2 s (75 k-points) to 8 s (196 k-points) on 4 vCPUs (AMD EPYC), summing to 35 s.", "Together these used 80 vCPU-minutes."]}}